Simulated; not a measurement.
{"formula": "Ag5BiF8", "space_group": "I-4m2", "property": "dielectric response", "method": {"name": "r²SCAN perturbation theory, at 0 K", "program": "dft", "known_error": "In our tests of r²SCAN on salts of Pb or Bi, without spin–orbit coupling, the static permittivity was typically 17% from the measured one and up to 68% (12 crystals), and no electronic permittivity under 10 was compared with a measurement."}, "notes": ["The indices and the reflectance, at normal incidence, hold well below the gap and above the vibrations, and the polarisability is by Clausius and Mossotti's relation. A single permittivity is a mean over directions, and the single index and the reflectance follow from the mean electronic permittivity. The principal indices are listed lowest first, and the birefringence is their spread.", "Tensors have x along a and y in the plane of a and b, and a Born tensor is that of the atom at its site's listed position, with a row for each direction of the field. An element's sites are numbered in the structure's order.", "The listed frequencies are harmonic, at Γ and transverse, with each degenerate set given once, and a negative one is imaginary. Stability away from Γ wasn't calculated.", "The static permittivity is for a cell that keeps its shape, so it leaves out any part from a piezoelectric strain.", "The remaining notes are on the crystal's structure and ground state.", "r²SCAN puts Cu's and Ag's filled d levels too high, so such a compound's gap is typically 1 to 2 eV too narrow, and can close."], "caution": "Some of these results are doubtful; see the notes after them.", "values": {"static_permittivity": 14.0, "electronic_permittivity": 3.75, "ionic_permittivity": 10.2, "refractive_index": 1.94, "principal_refractive_indices": [1.917, 1.917, 1.978], "birefringence": 0.061, "reflectance_below_the_gap": 0.102, "electronic_polarisability_Å3_per_formula_unit": 23.7, "static_permittivity_tensor": [[11.9, 0, 0], [0, 11.9, 0], [0, 0, 18.1]], "electronic_permittivity_tensor": [[3.68, 0, 0], [0, 3.68, 0], [0, 0, 3.91]], "born_charges_e": [{"site": "Ag1", "mean": 1.44, "tensor": [[1.68, 0, 0], [0, 1.68, 0], [0, 0, 0.97]]}, {"site": "Ag2", "mean": 1.4, "tensor": [[1.47, 0, -0.01], [0, 1.14, 0], [0.05, 0, 1.59]]}, {"site": "Bi", "mean": 4.61, "tensor": [[4.3, 0, 0], [0, 4.3, 0], [0, 0, 5.23]]}, {"site": "F1", "mean": -1.49, "tensor": [[-2.13, 0, -0.19], [0, -1.13, 0], [-0.19, 0, -1.19]]}, {"site": "F2", "mean": -1.43, "tensor": [[-1.5, 0, 0.31], [0, -0.83, 0], [0.38, 0, -1.95]]}], "infrared_active_frequencies_cm-1": [29, 47, 75, 76, 91, 108, 133, 134, 181, 183, 195, 210, 221, 229, 245, 285, 309], "permittivity_that_each_adds": [0.02, 1.25, 0.04, 0.01, 1.15, 0.12, 0.0, 0.53, 2.85, 2.56, 0.53, 0.04, 0.68, 0.02, 0.36, 0.06, 0.0], "other_optical_frequencies_cm-1": [-15, 67, 76, 98, 103, 126, 173, 184, 222, 261, 316, 404], "highest_polar_longitudinal_frequency_cm-1": 339}, "structure": {"cell": {"a": 7.478, "c": 7.419}, "sites": [["Ag", "2a", 0, 0, 0], ["Ag", "8i", 0.249, 0, 0.328], ["Bi", "2c", 0, 0.5, 0.25], ["F", "8i", 0.2051, 0, 0.6539], ["F", "8i", 0.3168, 0, 0.0143]], "relaxed_in": "r²SCAN", "starting_structure": "a calculated one from the Alexandria database"}, "ground_state": {"method": "r²SCAN", "program": "dft", "energy_above_hull_meV_per_atom": 7, "magnetic_order": "none"}, "notes_on_the_results": {"notes": ["Of the 10.2 that the ions add to the mean permittivity, 2.85 comes from the vibration at 181 cm⁻¹ (kinetic energy 76% F and 23% Ag), 2.56 from that at 183 cm⁻¹ (80% F and 11% Ag) and 1.25 from that at 47 cm⁻¹ (95% Ag).", "The lowest optical vibration's kinetic energy is 86% Ag and 14% F, and the highest one's 100% F.", "The lowest frequency is too near zero to tell whether the crystal would distort, since for such a vibration a real one under 20 cm⁻¹ can't be told from an imaginary one.", "By site, the lowest vibration's kinetic energy is 86% Ag2.", "The remaining notes are on the crystal's structure and ground state.", "Another structure of this formula, one built by analogy with a form of TlAg₅F₈, in space group I-4, lies 6 meV per atom below the crystal."]}, "run_times": {"this_property": ["r²SCAN DFPT Γ-point phonons, permittivity and Born charges with their ground state (14 atoms, 72 k-points, further k-points of its own for the field's response): 2.1 min on 16 vCPUs (Intel Xeon)."]}}